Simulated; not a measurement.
{"formula": "Rb2Sn2SbAs", "space_group": "P3m1", "property": "Bader charges", "method": {"name": "r²SCAN+rVV10, with Bader's analysis of the density", "program": "our DFT code", "known_error": "In our tests on over 100 crystals, our DFT code's and VASP's mean charges of an element differed by 0.01 e in the median, and by about 0.3 e at most, in perchlorates, where our DFT code's match a calculation with all the electrons."}, "notes": ["Sites are numbered by element in the order of the structure's list, and are given only where an element's atoms differ by 0.05 e or more.", "A Bader charge is not an oxidation state: in a salt it's usually smaller, and in an alloy it also counts how the atoms share the space.", "Our own script averages the atoms' charges, and gives any maximum of the density on a bond between two like atoms of a non-metal or metalloid to those atoms.", "The values leave out spin–orbit coupling."], "caution": "The crystal's structure or ground state is in some doubt; see the notes after the results.", "structure": {"cell": {"a": 4.293, "c": 13.374}, "sites": [["Rb", "1a", 0, 0, 0], ["Rb", "1b", "1/3", "2/3", 0.4823], ["Sn", "1c", "2/3", "1/3", 0.2713], ["Sn", "1c", "2/3", "1/3", 0.7877], ["Sb", "1a", 0, 0, 0.6795], ["As", "1b", "1/3", "2/3", 0.1773]], "relaxed_in": "r²SCAN+rVV10", "starting_structure": "a calculated one from the Open Quantum Materials Database"}, "values": {"mean_charges_e": {"Rb": 0.72, "Sn": 0.12, "Sb": -0.71, "As": -0.97}, "charges_of_unlike_sites_e": {"Sn1": 0.24, "Sn2": 0.0}, "mean_basin_volumes_Å3": {"Rb": 30.5, "Sn": 37.4, "Sb": 41.6, "As": 36.0}}, "ground_state": {"method": "r²SCAN+rVV10", "program": "our DFT code", "energy_above_hull_meV_per_atom": 13, "magnetic_order": "none"}, "notes_on_the_results": {"notes": ["The remaining notes are on the crystal's structure and ground state.", "In r²SCAN+rVV10, a gap as narrow as this crystal's is often half the real one, or less."]}, "run_times": {"this_property": ["Our DFT code, r²SCAN+rVV10 single point with Bader charges (6 atoms, 225 k-points): 43 s on 4 vCPUs (Intel Xeon)."]}}